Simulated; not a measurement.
{"formula": "Hf4Fe3Ru", "space_group": "P4/mmm", "property": "magnetocrystalline anisotropy and orbital moments", "method": {"name": "r²SCAN with spin–orbit coupling, in the projected form, by second variation, summed by tetrahedra", "program": "dft", "known_error": "On 20 ferromagnetic metals in our tests, given their measured structures and orders, it had the measured easy direction for 16 and the anisotropy constant within a factor of two for 10, but another order can reverse its sign. r²SCAN has no unique form for spins that can tilt. On 60 random magnets with small cells, in the DFT code but with smearing, older PAW data and coarser k-meshes, the spin–orbit part in its multicollinear form, which we trust less, differed from the projected form's by a median of 21%, and had the other sign for 6. In the projected form, second variation came within 10% of self-consistent runs for 56 of the 58 of those that had both."}, "notes": ["In the calculated order, spins are opposed in all of the Fe1–Fe2 pairs at 3.11 Å and in none of the Fe1–Fe1 pairs at 3.17 Å. An element's sites are numbered as they come in the structure. The real crystal's pattern can be another.", "With so heavy an element, second variation can be a third off a self-consistent result.", "The anisotropy is for 0 K, and includes the dipolar energy. We haven't tested the orbital moments against measurements.", "The remaining notes are on the crystal's structure and ground state.", "r²SCAN puts the magnetic metals Cr, Fe and Co too low in energy beside many of their compounds, so one that has been made can seem unstable, most of all where that element is among its competing phases.", "r²SCAN can give a metal moments that are too large, or that the real one lacks, and can choose the wrong order."], "values": {"anisotropy_constant_MJ_per_m3": -1.83, "anisotropy_energy_meV_per_magnetic_atom": -0.48, "easy_plane_at_right_angles_to": "c", "direction_is_clear_of_the_k_point_error": true, "orbital_moments_μB": {"spins along c": {"Hf2": -0.013, "Fe1": 0.013, "Fe2": 0.012}, "spins along a": {"Hf2": -0.013, "Fe1": 0.01, "Fe2": 0.009}}}, "structure": {"cell": {"a": 3.174, "c": 12.56}, "sites": [["Hf", "2g", 0, 0, 0.1232], ["Hf", "2g", 0, 0, 0.3697], ["Fe", "1c", 0.5, 0.5, 0], ["Fe", "2h", 0.5, 0.5, 0.2475], ["Ru", "1d", 0.5, 0.5, 0.5]], "relaxed_in": "r²SCAN", "starting_structure": "a calculated one from the Alexandria database"}, "ground_state": {"method": "r²SCAN", "program": "dft", "energy_above_hull_meV_per_atom": 48, "magnetic_order": "antiferromagnetic", "kind_of_order_is_decided_in_this_method": false}, "notes_on_the_results": {"notes": ["Spin–orbit coupling is added to the collinear state by second variation. In r²SCAN the spin moments within atomic spheres are Hf2 ±0.14, Fe1 ±1.19, Fe2 ±1.09 μB.", "The spins lie in the plane at right angles to c. Along c they cost 0.48 meV per magnetic atom more, so K = −1.83 MJ/m³, to within about 0.19 from the k-points and how they are summed.", "In meV per magnetic atom, the energy along a less that along c is made of −0.371 from spin–orbit coupling in second variation with smearing, −0.102 from removing the smearing and −0.007 from the dipolar fields between the atoms (without a sample's shape). Half the change in each element's spin–orbit energy is Hf −0.426, Fe +0.111, Ru +0.056. That splits what two elements cause together equally between them, and would add up to the first part if second order were exact.", "Orbital moments are means over a site's atoms, projected on orthogonalised (Löwdin) atomic orbitals, in second variation, and positive where parallel to the atom's spin.", "The dipolar part is summed over the spin density of the run without spin–orbit coupling. It leaves out each atom's field on itself, taking an atom to be all the points that lie nearest to it.", "In its projected form, r²SCAN sees the spin density only along the direction that is being tested, so a tilt of the spins away from that direction has no exchange field.", "The finest k-mesh has 4,374 points. The directions' energies are summed on it by tetrahedra, which have no smearing but converge more slowly with the k-mesh. The density, the spin and orbital moments and the elements' shares have a Gaussian smearing of 0.1 eV. The PAW data and the cutoff, of 561 eV, are the defaults of the DFT code."]}, "run_times": {"this_property": ["r²SCAN single point (16 atoms, 162 k-points, spin-polarised): 73 s on 8 vCPUs (Intel Xeon).", "NumPy and SciPy, dipolar sum over the spin density: 13 s on 8 vCPUs (Intel Xeon).", "r²SCAN single point with force-theorem magnetic anisotropy, continued from the converged state, 3 runs (16 atoms, 162 k-points, spin-polarised): from 3.6 min to 27 min (4,374-point k-mesh for the non-self-consistent bands) on 8 vCPUs (Intel Xeon), summing to 42 min.", "Together these used 5.7 vCPU-hours."]}}